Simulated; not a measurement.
{"step": "CH2C(C)OH* → CHC(C)OH* + H*", "face": "Ir(211)", "about": "Part of a network of reactions for the thermal atomic layer deposition of Ir on itself. The slab was cut from the crystal at rev-vdW-DF2's lattice (a = 3.859 Å), and is 8.5 Å thick, with its lowest 50% of atoms held. It has (111) terraces three atoms wide, between (100) steps. In rev-vdW-DF2's tests of this slab with Cl, CO and an adatom, a finer k-mesh than the energies' moved an energy of adsorption by up to 0.008 eV (0.4%), a wider cell (where the site was the same) by 0.009 eV (0.5%), and more held layers by 0.02 eV (1.2%), where the percentages are of those energies' mean size.", "method": "Plane-wave PAW DFT in our DFT code. rev-vdW-DF2 made the structures and vibrations, from starts that learned potentials proposed, and r²SCAN+rVV10, optB88-vdW and RPBE are single points on those structures. optB88-vdW is close kin to rev-vdW-DF2, so their agreement shows little, and RPBE has no dispersion, so it binds large fragments too weakly. A star marks what is adsorbed. Each fragment is alone in its cell on a clean face, where a film that grows is crowded and rough. Energies are electronic, with no zero-point energy unless they say so. The slab is Ir72, with its lowest 36 atoms held, in a cell of 1.09 nm² by 25 Å, with a dipole correction. Its k-mesh is 2×2 shifted for structures and 3×3 shifted for energies, which are extrapolated from a Gaussian smearing of 0.2 eV. Each energy had a search for lower electronic states. rev-vdW-DF2's also tested for a magnet, and the other methods have spin only where it found one. Wavenumbers are with the slab held still, so by the reduced mass the stretch of a bond to one of its atoms is too low, by up to about half where that atom is much the lighter. Reactants and products are each at their lowest found, and apart, from runs that aren't among those timed here. Atoms count as bonded within 1.22 times the sum of their covalent radii plus 0.1 Å, and hollows of different stacking aren't told apart.", "search": "The learned potential PET-MAD began 18 scans and 40 guesses with the bonds half made, and refined the lowest, which it also tried at 24 other places. Another learned potential climbed from 32 copies of the lowest tops. DFT tried 1 of the lowest paths, and a lower one may exist. Moves between sites and conformers are taken to be faster than the step. One calculator jumped between all these structures, which is the likely cause of any warning on its trajectory's energy.", "known_errors": ["Against 15 barriers of small molecules on Ru, Rh, Ir and NiAl, derived from measurements (three are those of functionals that match molecular beams, one of them RPBE), the mean absolute error was 0.41 eV (46% of the mean size) in rev-vdW-DF2, 0.50 (55%) in r²SCAN+rVV10, 0.35 (39%) in optB88-vdW and 0.16 (18%) in RPBE. On average rev-vdW-DF2 put the 7 from the gas 0.56 eV (77%) too low, the 5 splittings on the surface 0.29 eV (31%) too low and the 3 recombinations 0.28 eV (22%) too high. In rev-vdW-DF2, 29 differences between them of over 0.2 eV (0.87 on average) were 58% off, and 86% had the right sign. So rev-vdW-DF2 missed our pass mark (0.2 eV and 25%, with differences under 50% off and 85% right in sign). RPBE met it. Trends between faces are barely tested. No measured case had a halogen, a precursor or a large ligand, or was on Mo or a silicide.", "A random 162 steps were searched again on PET-MAD alone, about three times as hard and from another seed. In rev-vdW-DF2 its top was over 0.1 eV lower (about 14% of a typical barrier) in 24, and that much higher in 11. Only 10 of the lower ones were converged saddles that lead to the products, and those were at most 0.5 eV lower.", "As a test of the program alone, VASP made r²SCAN+rVV10 single points on the same structures for 1099 steps of smaller fragments without spin. Its barriers differed from our DFT code's by a mean 0.004 eV (0.6% of their mean size), and by at most 0.03."], "outcome": "The top is a saddle that was converged on DFT's forces, with a negative curvature along its mode. DFT relaxations from its two sides gave the structures before and after it. Those could stop at 0.05 eV/Å, so either may be a shelf and no true minimum.", "top_above_the_reactants_eV": {"rev-vdW-DF2": 0.05, "r²SCAN+rVV10": 0.04, "optB88-vdW": 0.07, "RPBE": 0.03, "range": "0.04 eV, of values near zero (0.03 eV without RPBE)"}, "reaction_energy_eV": {"rev-vdW-DF2": -0.85, "r²SCAN+rVV10": -0.91, "optB88-vdW": -0.84, "RPBE": -0.88, "range": "0.07 eV, 8% of their mean size (0.07 eV without RPBE)", "signs": "agree"}, "rates": {"about": "By transition-state theory, at kT/h over the highest in free energy of the top and the two sides, with no tunnelling, diffusion or count of equivalent paths. Where two fragments meet, a constant is per site, and is to be multiplied by both coverages. The adsorbate's atoms vibrate harmonically on a rigid slab, with imaginary modes and those under 50 cm⁻¹ raised to that, which understates the entropy of what is loosely bound.", "°C": [200, 300, 400], "forward": {"rev-vdW-DF2_zero_point_change_to_the_top_eV": -0.08, "rev-vdW-DF2_prefactor_over_the_top_at_300_°C_per_s": "7.1e+12", "log10_rate_constant_per_s": {"rev-vdW-DF2": [13.0, 13.1, 13.1], "r²SCAN+rVV10": [13.0, 13.1, 13.1], "optB88-vdW": [12.9, 13.0, 13.0], "RPBE": [13.0, 13.1, 13.1], "range": [0.1, 0.1, 0.1], "range_without_RPBE": [0.1, 0.1, 0.1]}}, "backward": {"rev-vdW-DF2_zero_point_change_to_the_top_eV": -0.02, "rev-vdW-DF2_prefactor_over_the_top_at_300_°C_per_s": "5.7e+12", "log10_rate_constant_per_s": {"rev-vdW-DF2": [3.2, 5.0, 6.2], "r²SCAN+rVV10": [2.5, 4.4, 5.7], "optB88-vdW": [3.2, 4.9, 6.1], "RPBE": [2.9, 4.7, 6.0], "range": [0.7, 0.6, 0.5], "range_without_RPBE": [0.7, 0.6, 0.5]}}}, "in_rev-vdW-DF2": {"apart": {"CH2C(C)OH*": "C to 3 Ir; C to 2 Ir; H to 1 Ir", "CHC(C)OH*": "C to 3 Ir; C to 2 Ir", "H*": "H to 2 Ir"}, "along_the_path": {"before": {"eV_against_the_top_on_the_structures_mesh": -0.05, "parting_C3–H4_Å": 1.19, "bonded": "C to 3 Ir; C to 2 Ir; H to 1 Ir"}, "top": {"eV_against_the_top_on_the_structures_mesh": 0.0, "parting_C3–H4_Å": 1.41, "bonded": "C to 3 Ir; C to 2 Ir; H to 1 Ir"}, "after": {"eV_against_the_top_on_the_structures_mesh": -0.84, "parting_C3–H4_Å": 2.8, "bonded": "C to 3 Ir; C to 2 Ir; H to 2 Ir"}}, "at_the_top": {"bonds_to_the_slab_Å": {"C1–Ir(s)": [1.98, 2.02, 2.08], "C3–Ir(s)": [2.13, 2.19], "H4–Ir(s)": [1.69]}, "own_bonds_Å": {"C1–C2": 1.44, "C2–C3": 1.44, "C3–H5": 1.1, "C2–O6": 1.33, "O6–H7": 0.99}, "bader_charge_e": -0.37, "bader_charges_e": {"C1": -0.37, "C2": 0.62, "C3": -0.23, "H4": 0.03, "H5": 0.09, "O6": -1.07, "H7": 0.57}, "work_function_eV": {"clean": 5.53, "with_it": 5.12}, "d_band_centre_of_the_bonded_atoms_when_clean_eV": -2.1, "largest_move_of_a_slab_atom_Å": 0.12, "wavenumbers_cm-1": "649i 96 185 300 308 395 424 506 575 625 646 686 947 977 1127 1184 1339 1404 1841 3015 3396", "structure_Å": "C1 0.00 0.00 0.13; C2 -0.74 -0.27 1.34; C3 -1.33 -1.57 1.55; H4 -0.31 -2.54 1.66; H5 -1.76 -1.75 2.55; O6 -0.87 0.67 2.27; H7 -0.48 1.51 1.91; Ir(s) -1.36 0.54 -1.34; Ir(s) 0.81 -1.23 -1.25; Ir(s) 1.16 1.42 -0.61; Ir(s) -0.65 -3.06 0.09; Ir(s) -2.84 -1.30 0.07"}}, "run_times": ["a search for a fragment's poses with the learned potential PET-MAD (79 atoms): 470 s on 16 vCPUs (AMD EPYC).", "a search for a step's saddles with the learned potential PET-MAD (79 atoms): 1,052 s on 16 vCPUs (AMD EPYC).", "rev-vdW-DF2 search for a saddle and its ends in our DFT code, with the learned potential PET-MAD choosing the steps (79 atoms): 648 s on 16 vCPUs (AMD EPYC).", "rev-vdW-DF2 relaxation of a slab in our DFT code (72 atoms): 37 s on 16 vCPUs (AMD EPYC).", "rev-vdW-DF2 single point on a slab in our DFT code, with a search for lower electronic states, 3 runs (72 to 79 atoms): 23 to 658 s each on 16 vCPUs (AMD EPYC, Intel Xeon).", "r²SCAN+rVV10 single point on a slab in our DFT code, with a search for lower electronic states, 2 runs (72 to 79 atoms): 120 to 291 s each on 16 vCPUs (AMD EPYC, Intel Xeon).", "optB88-vdW single point on a slab in our DFT code, with a search for lower electronic states, 2 runs (72 to 79 atoms): 48 to 66 s each on 16 vCPUs (AMD EPYC).", "RPBE single point on a slab in our DFT code, with a search for lower electronic states, 2 runs (72 to 79 atoms): 37 to 88 s each on 16 vCPUs (AMD EPYC, Intel Xeon).", "searches for saddles and their ends with a learned potential, and not DFT (79 atoms): 28 s on one shared H100.", "rev-vdW-DF2 force constants of an adsorbate by finite differences in our DFT code, 2 runs (79 atoms): 419 to 482 s each on 16 vCPUs (AMD EPYC, Intel Xeon)."]}